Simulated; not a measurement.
{"formula": "K3DyBi2Se6", "space_group": "C2/m", "property": "refractive index and optical absorption", "method": {"name": "r²SCAN+rVV10 by independent particles, moved to HSE06's gap, without excitons, local fields, phonons or spin–orbit coupling", "program": "Our DFT code (and our DFT code for the ground state's spin–orbit coupling)", "known_error": "We have no test with 4f electrons held in the core, and in our tests on 54 other crystals with direct gaps over 1.2 eV, it missed the refractive index measured below the gap by 3% on average."}, "notes": ["If p, d or f levels of Bi form a band edge, spin–orbit coupling mixes them, which can brighten a weak or forbidden transition, though not one that parity forbids. The 4f electrons of Dy are held in the core, so every transition from or to them is missing, and the real crystal can absorb light below these onsets.", "The onsets share the error of HSE06's gap. In our tests on 56 compounds of Tl, Pb or Bi, HSE06 without spin–orbit coupling missed the measured gap by 0.5 eV on average, and was usually too wide.", "Coordinates of k are in the reciprocal axes of the conventional cell.", "The remaining notes are on the crystal's structure and ground state.", "Dy is calculated as trivalent, with its 4f electrons held in the core, so their moment and levels are left out. Its PAW file is pslibrary's, regenerated with an added f projector that was set by agreement with VASP.", "Without spin–orbit coupling, the gap in r²SCAN+rVV10 of a compound of Pb, Bi or Po can be far wider than the real one, as it is in PbTe and Bi₂Te₃.", "With spin–orbit coupling a gap in r²SCAN+rVV10 is usually too narrow, so it needn't be nearer the real one than the gap without."], "values": {"refractive_index_at_long_wavelengths": 2.71, "electronic_permittivity": 7.38, "refractive_index_at_589_nm": 3.04, "refractive_index_at_589_nm_by_polarisation": {"perpendicular to the ab plane": 2.76, "along a": 3.18, "along b": 3.18}, "birefringence_at_long_wavelengths": 0.264, "birefringence_at_589_nm": 0.415, "abbe_number": null, "onset_of_direct_absorption_at_1_per_μm_eV": 2.94, "onset_above_band_gap_eV": 0.45, "onset_of_direct_absorption_at_10_per_μm_eV": 3.01, "direct_absorption_at_589_nm_per_μm": 0, "efficiency_of_an_ideal_solar_cell_0.5_μm_thick_by_direct_absorption_percent": 4.9}, "structure": {"cell": {"a": 7.341, "b": 12.713, "c": 7.959, "beta": 107.89}, "sites": [["K", "2a", 0, 0, 0], ["K", "4g", 0, 0.3302, 0], ["Dy", "2d", 0, 0.5, 0.5], ["Bi", "4h", 0, 0.1663, 0.5], ["Se", "4i", 0.2451, 0, 0.7132], ["Se", "8j", 0.2337, 0.337, 0.712]], "relaxed_in": "r²SCAN+rVV10", "starting_structure": "a calculated one from the Alexandria database"}, "ground_state": {"method": "r²SCAN+rVV10", "program": "Our DFT code, and our DFT code for spin–orbit coupling", "energy_above_hull_meV_per_atom": 0, "magnetic_order_without_4f_moments": "none"}, "notes_on_the_results": {"notes": ["Every transition is moved up by 0.29 eV, which makes the least direct gap 2.57 eV, as in HSE06. The band gap in HSE06 is 2.49 eV, and without phonons nothing is absorbed between the two.", "The transition across r²SCAN+rVV10's least direct gap, at the zone-boundary point k = (0, 0, 0.5), is forbidden or nearly so: its Kane energy 2|p|²/m is under 0.01 eV. The first transition at that point whose mean Kane energy is 1 eV or more lies 0.67 eV higher.", "Direct absorption that is under 1 per μm, but can still matter in a thick piece, begins at the least direct gap of 2.57 eV.", "The polarisations' onsets lie close together: their spread, from where one reaches 1 per μm to where all do, is 0.01 eV.", "Up to 10 eV, the mean ε₂, smoothed by 0.1 eV, has peaks of 16 at 4.1 eV, 13 at 4.9 eV, 5.9 at 6.8 eV and 2.4 at 9.6 eV.", "The mean index rises by 0.3435 from 656 to 486 nm, for an Abbe number of 5.9, which doesn't count, since the crystal absorbs at or near those wavelengths.", "The mean indices, the absorption, its onsets and the efficiency are from n and k averaged over the three principal polarisations, whose permittivities are the eigenvalues of the complex tensor. The electronic permittivity is the mean of those eigenvalues in the static limit, and so needn't be the mean index squared.", "Sunlight (AM1.5G) offers 6.3 mA/cm² above the band gap of 2.49 eV, of which a film 500 nm thick on a mirror, with no reflection at its front, absorbs 2.5 by direct transitions. With only the radiative loss of a perfect absorber with that gap, a film's efficiency would be 4.9%.", "Spin–orbit coupling, which is left out, narrows the least direct gap by an estimated 0.59 eV, and may move the onsets by as much. The absorption at 589 nm could then be much stronger. A solar cell's efficiency could be far from this one. That estimate is from r²SCAN's gaps with and without the coupling, in our DFT code.", "The remaining notes are on the crystal's structure and ground state.", "The earlier builds can't add it with PAW files that hold 4f electrons in the core. The two runs' gaps are 1.61 eV with the coupling and 2.20 eV without it, and the gap that is given adds that change to the ground state's own."]}, "run_times": {"this_property": ["Our DFT code, HSE06 single point with band energies (12 atoms, 3×3×3 k-mesh, bands at 6 k-points): 2.3 min on 16 vCPUs (Intel Xeon).", "Our DFT code, r²SCAN+rVV10 single point with independent-particle optics (12 atoms, 48 k-points, 150 bands, k·p interpolation between the k-points): 78 s on 4 vCPUs (Intel Xeon).", "Our DFT code, r²SCAN+rVV10 single point with independent-particle optics (12 atoms, 48 k-points, 1 k-point for the optics, 28 empty bands): 38 s on 4 vCPUs (Intel Xeon).", "Together these used 44 vCPU-minutes."]}}